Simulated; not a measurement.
{"formula": "Au8ZnAl2", "space_group": "C2/m", "property": "band gap", "method": {"name": "HSE06, without phonons or spin–orbit coupling", "program": "dft", "known_error": "In our tests HSE06 closed several narrow gaps, of up to 0.3 eV, and an optical one of 0.75 eV. A zero can also be false where the real crystal has a lower symmetry."}, "caution": "The crystal's structure or ground state is in some doubt; see the notes after the results.", "structure": {"cell": {"a": 17.395, "b": 3.352, "c": 6.935, "beta": 109.09}, "sites": [["Au", "4i", 0.0842, 0, 0.4343], ["Au", "4i", 0.1747, 0, 0.9905], ["Au", "4i", 0.3019, 0, 0.6684], ["Au", "4i", 0.4549, 0, 0.237], ["Zn", "2a", 0, 0, 0], ["Al", "4i", 0.3141, 0, 0.3018]], "relaxed_in": "r²SCAN", "starting_structure": "a calculated one from the Alexandria database"}, "values": {"band_gap_eV": 0.0, "band_gap_with_spin_orbit_eV": null}, "ground_state": {"method": "r²SCAN", "program": "dft", "energy_above_hull_meV_per_atom": 42, "band_gap_eV": 0.0, "band_gap_with_spin_orbit_eV": 0.0, "magnetic_order": "none"}, "notes_on_the_results": {"notes": ["HSE06 with spin–orbit coupling wasn't run, since so plain a metal would have no gap with it either.", "The remaining notes are on the crystal's structure and ground state.", "Started from a learned potential's guess instead, DFT relaxes the crystal into another form, with space group C2/m and 16.81 Å³ per atom, which is 24 meV per atom lower.", "Another structure of this formula, one from Alexandria in space group P-1, lies 33 meV per atom below the crystal."]}, "run_times": {"this_property": ["HSE06 single point with band energies (11 atoms, 80 k-points, bands at 6 k-points): 29 s on 16 vCPUs (AMD EPYC)."]}}